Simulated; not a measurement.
{"fragment": "Br", "formula": "Br", "covered_by": "O*, 12 in the cell, or 10.7 a nm²", "face": "Mo(110)", "about": "Part of a network of reactions for the thermal atomic layer deposition of Mo on itself. The slab was cut from the crystal at rev-vdW-DF2's lattice (a = 3.149 Å), and is 6.7 Å thick, with its lowest 50% of atoms held. In rev-vdW-DF2's tests of this slab with Cl, CO and an adatom, a finer k-mesh than the energies' moved an energy of adsorption by up to 0.03 eV (1.5%), a wider cell (where the site was the same) by 0.02 eV (0.8%), and more held layers by 0.02 eV (0.9%), where the percentages are of those energies' mean size. ", "method": "Plane-wave PAW DFT in our DFT code. rev-vdW-DF2 made the structures and vibrations, from starts that learned potentials proposed, and r²SCAN+rVV10, optB88-vdW and RPBE are single points on those structures. optB88-vdW is close kin to rev-vdW-DF2, so their agreement shows little. RPBE has no dispersion, so it binds large fragments too weakly, to the slab and to each other. A star marks what is adsorbed. Energies are electronic, with no zero-point energy unless they say so. PET-MAD ran with D3 dispersion. The slab is Mo64, with its lowest 32 atoms held, in a cell of 1.12 nm² by 22.5 Å, with a dipole correction. Its k-mesh is 2×2 shifted for structures and 3×3 for energies, which are extrapolated from a Gaussian smearing of 0.2 eV. Each energy had a search for lower electronic states. rev-vdW-DF2's also tested for a magnet, and the other methods have spin only where it found one. In a bond or a structure the slab's atoms are marked (s) and the layer's (l), and z is from the slab's highest atom under the layer alone. Atoms count as bonded within 1.22 times the sum of their covalent radii plus 0.1 Å, and hollows of different stacking aren't told apart. Wavenumbers are with the slab held still, so by the reduced mass the stretch of a bond to one of its atoms is too low, by up to about half where that atom is much the lighter. The layer is held still too, so the stretch of a heavy atom's bond to one of its light atoms can be several times too low. The layer's copies are spectators, and whatever the equation names is added to them. Every structure has that same count, which stay whole on the slab but are arranged anew, and its energy is taken against the layer alone, as its own search arranged it, which needn't be the lowest way. What is added can squeeze the spectators into the rest of a small cell, which can cost more than on a wide face at this coverage. Only a metal atom that is added, bare or in a complex, may bond to spectators, and not if one of its ligands is their like. Any other bond to one counts as another species, and so as another step. Whether such a layer would form, or last at a process's temperature, isn't tested here.", "the_layer_alone_in_rev-vdW-DF2": {"copies_by_their_bonds": {"O to 3 Mo": 11, "O to 4 Mo": 1}}, "known_errors": ["Against 9 binding energies of H, O and small molecules on Ru, Rh and Ir, derived from measurements, the mean absolute error was 0.33 eV (29% of the mean size) in rev-vdW-DF2, 0.49 (43%) in r²SCAN+rVV10, 0.33 (29%) in optB88-vdW and 0.29 (25%) in RPBE. In rev-vdW-DF2, all of them were too strong. RPBE's error is mostly that of NH₃ and two alkanes, which it binds too weakly or not at all. In rev-vdW-DF2, 7 differences between them of over 0.2 eV (0.61 on average) were 25% off, and 100% had the right sign. So rev-vdW-DF2 missed our pass mark (0.2 eV and 25%, with differences under 50% off and 85% right in sign). Trends between faces are barely tested. No measured case had a halogen, a precursor or a large ligand, or was on Mo or a compound.", "That check is of clean faces. Among spectators only two values were checked, water's binding among O on Ru and CO's barrier to burning among O on Rh (with 0.44 of a layer, against the measured 0.5), and the mean absolute error was 0.18 eV (20% of the mean size) in rev-vdW-DF2, 0.33 (37%) in r²SCAN+rVV10, 0.18 (21%) in optB88-vdW and 0.27 (30%) in RPBE. These are too few for a pass.", "A lower arrangement may exist. A fragment that is no step's reactant has seldom had such a start.", "Of 161 random states and tops on covered faces, a search twice as long from another seed found one lower by over 0.1 eV for 29 (18%), by 1.12 eV at most, and only a higher one for 25. It found one for 1 of the 2 that had none.", "In 14 random cases with no spin in the narrower cells, VASP's r²SCAN+rVV10 gave the saddles' heights over their two ends within 0.008 eV of this program's on average (1.0% of their mean size), and 0.04 eV at worst."], "search": "The learned potential PET-MAD relaxed 56 starts, and then 48 changes to the lowest. Another learned potential relaxed the lowest again. DFT relaxed 5 of the proposed structures.", "reaction": "Br(g) → Br*", "its_energy_eV": {"covered": {"rev-vdW-DF2": -3.62, "r²SCAN+rVV10": -3.76, "optB88-vdW": -3.57, "RPBE": -2.91, "range": "0.85 eV, 25% of their mean size (0.19 eV without RPBE)", "signs": "agree"}, "clean": {"rev-vdW-DF2": -4.06, "r²SCAN+rVV10": -4.24, "optB88-vdW": -4.02, "RPBE": -3.45}}, "rise_from_the_clean_face_eV": {"rev-vdW-DF2": 0.44, "r²SCAN+rVV10": 0.48, "optB88-vdW": 0.45, "RPBE": 0.54, "range": "0.10 eV, 21% of their mean size (0.04 eV without RPBE)", "signs": "agree"}, "in_rev-vdW-DF2": {"bonded": "Br to 3 Mo", "bonded_on_the_clean_face": "Br to 3 Mo", "bonds_to_the_slab_Å": {"Br1–Mo(s)": [2.68, 2.71, 2.72]}, "bader_charge_e": -0.4, "work_function_eV": {"the_layer_alone": 5.94, "with_it": 5.88}, "wavenumbers_cm-1": "89 93 164", "to_the_nearest_spectators_Å": ["Br1–O(l) 3.25", "Br1–O(l) 3.40", "Br1–O(l) 3.49"], "structure_Å": "Br1 0.00 0.00 2.01; Mo(s) -1.51 -0.75 -0.13; Mo(s) 1.24 -0.92 -0.19; Mo(s) 0.46 1.63 -0.11; O(l) 2.51 -1.84 1.07; O(l) 0.78 3.19 1.13; O(l) -3.29 0.32 0.88"}, "run_times": ["a search for a fragment's layers with the learned potential PET-MAD (89 atoms): 1,288 s on 16 vCPUs (AMD EPYC).", "anneals by molecular dynamics, and relaxations with a learned potential, and not DFT (76 atoms): 125 s on one shared H100.", "relaxations with a learned potential, and not DFT, 2 runs (76 to 77 atoms): 2 s each on one shared H100.", "rev-vdW-DF2 relaxation of a slab in our DFT code, 10 runs (76 to 77 atoms): 40 to 242 s each on 16 vCPUs (AMD EPYC, Intel Xeon).", "rev-vdW-DF2 single point on a slab in our DFT code, with a search for lower electronic states, 3 runs (76 to 77 atoms): 17 to 377 s each on 16 vCPUs (AMD EPYC).", "a search for a fragment's poses with the learned potential PET-MAD (65 atoms): 26 s on 16 vCPUs (AMD EPYC).", "a search for a fragment's poses among spectators with the learned potential PET-MAD (77 atoms): 135 s on 16 vCPUs (AMD EPYC).", "r²SCAN+rVV10 single point on a slab in our DFT code, with a search for lower electronic states, 2 runs (76 to 77 atoms): 117 to 412 s each on 16 vCPUs (AMD EPYC, Intel Xeon).", "optB88-vdW single point on a slab in our DFT code, with a search for lower electronic states, 2 runs (76 to 77 atoms): 35 to 94 s each on 16 vCPUs (AMD EPYC, Intel Xeon).", "RPBE single point on a slab in our DFT code, with a search for lower electronic states, 2 runs (76 to 77 atoms): 31 to 68 s each on 16 vCPUs (AMD EPYC, Intel Xeon).", "rev-vdW-DF2 force constants of an adsorbate by finite differences in our DFT code (77 atoms): 96 s on 16 vCPUs (AMD EPYC)."]}